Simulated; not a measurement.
{"formula": "TaFeRu2", "space_group": "P4/mmm", "property": "relaxed structure and formation energy", "method": {"name": "r²SCAN", "program": "dft", "known_error": "On magnetic metals in our tests, it missed measured formation enthalpies by 0.08 eV per atom and volumes by 2% on average. Its competing phases and elements may have used any of our builds. Put on one zero, their energies agreed within 0.13 meV per atom in nine of ten, but about one magnetic run in fifty ended in another state."}, "notes": ["A learned potential took the relaxation's first steps, and DFT finished it. No distortion of lower symmetry was looked for, except any that an order of spins or orbitals brings, so the crystal may be unstable against one.", "The values with spin–orbit coupling rest on a further run, with no atom moved and the spins started along c. All the others leave it out.", "The hull is built from a list of measured and predicted phases of these elements, in the same method. Most of those were relaxed by a learned potential and then loosely by DFT, which in a few left the potential's cell as it was.", "In our tests the cohesive energies of 22 transition metals missed by 0.4 eV per atom on average, and a compound carries its elements' errors in proportion.", "The states at the Fermi level are averaged over about 0.1 eV.", "The formation energy is relative to bcc Ta, ferromagnetic bcc Fe and hcp Ru.", "r²SCAN puts the magnetic metals Cr, Fe and Co too low in energy beside many of their compounds, so one that has been made can seem unstable, most of all where that element is among its competing phases. In our tests, the formation energies of CoSb, Co₂P, Zr₂Co, HfCo₂, FeGe, FeSi and Cr₃Si lay about 0.1 to 0.2 eV per atom above measured ones, but those of Pt's alloys with Cr or Fe (CrPt₃, FePt, FePt₃ and Fe₃Pt) lay about as far below.", "r²SCAN can give a metal moments that are too large, or that the real one lacks, and can choose the wrong order."], "caution": "Some of these results are doubtful; see the notes after them.", "structure": {"cell": {"a": 3.112, "c": 6.017}, "sites": [["Ta", "1a", 0, 0, 0], ["Fe", "1b", 0, 0, 0.5], ["Ru", "2h", 0.5, 0.5, 0.2562]], "relaxed_in": "r²SCAN", "before_relaxation": {"source": "a calculated one from the Open Quantum Materials Database", "space_group": "P4/mmm", "cell": {"a": 3.132, "c": 5.991}, "sites": [["Ta", "1a", 0, 0, 0], ["Fe", "1b", 0, 0, 0.5], ["Ru", "2h", 0.5, 0.5, 0.2584]]}}, "values": {"formation_energy_eV_per_atom": -0.286, "energy_above_hull_meV_per_atom": 26, "cohesive_energy_eV_per_atom": 6.59, "band_gap_eV": 0.0, "states_at_fermi_level_per_eV_per_atom": 0.29, "unenhanced_sommerfeld_coefficient_mJ_per_K2_per_mol_of_atoms": 0.69, "density_g_per_cm3": 12.51, "volume_Å3_per_atom": 14.57, "magnetic_order": "antiferromagnetic", "kind_of_order_is_decided_in_this_method": false, "net_moment_μB_per_formula_unit": 0.0, "formation_energy_with_spin_orbit_eV_per_atom": -0.291, "band_gap_with_spin_orbit_eV": 0.0, "states_at_fermi_level_with_spin_orbit_per_eV_per_atom": 0.3, "dimensions_of_bonding": 3, "is_polar": false, "nearest_neighbours_Å": {"Fe–Ru": 2.64, "Ta–Ru": 2.69}, "neighbours": {"Ta": "8 Ru at 2.69 Å, 2 Fe at 3.01 Å and 4 Ta at 3.11 Å", "Fe": "8 Ru at 2.64 Å, 2 Ta at 3.01 Å and 4 Fe at 3.11 Å", "Ru": "4 Fe at 2.64 Å, 4 Ta at 2.69 Å and 6 Ru (1 at 2.93, 1 at 3.08 and 4 at 3.11 Å)"}, "lowest_mixture_of_other_formulas": [{"formula": "Ta3Ru5", "space_group": "Pbam", "share_of_atoms": 0.667, "formation_energy_eV_per_atom": -0.401, "structure_is_by_analogy": true}, {"formula": "Fe", "share_of_atoms": 0.25}, {"formula": "Ru", "share_of_atoms": 0.083}], "energy_above_that_mixture_meV_per_atom": -19}, "notes_on_the_results": {"notes": ["The crystal lies 26 meV per atom above another structure of this formula, one from the Materials Project in space group Fm-3m. That structure has a formation energy of −0.312 eV per atom and 14.5 Å³ per atom, and is listed with 4 atoms in its primitive cell. On its own mesh of k-points, that structure's gap is zero in r²SCAN.", "The magnetic order is undecided, since the lowest states are too close to rank with confidence.", "Its electrons could fill whole bands, but these overlap the next by at least 1.12 eV."]}, "run_times": {"relaxation_and_ground_state": ["The learned potential PET-OMat, first guess at the structure, which DFT may not use (4 atoms): 7 s on 4 vCPUs (Intel Xeon).", "r²SCAN single point, 12 runs: from 7 s (4 atoms, 150 k-points, spin-polarised) to 45 s (16 atoms, 128 k-points, spin-polarised, light settings) on 4 vCPUs (Intel Xeon), summing to 3.8 min.", "r²SCAN single point, 2 runs (8 atoms, spin-polarised): 10 s (704 k-points) and 19 s (1,800 k-points) on 16 vCPUs (AMD EPYC).", "r²SCAN relaxation (4 atoms, 648 k-points, spin-polarised, 6 steps): 25 s on 4 vCPUs (Intel Xeon).", "r²SCAN relaxation, 4 runs (spin-polarised): from 10 s (8 atoms, 324 k-points, 5 steps) to 18 s (8 atoms, 704 k-points, 3 steps) on 16 vCPUs (AMD EPYC), summing to 53 s.", "r²SCAN single point with band energies (8 atoms, 1,800 k-points, bands at 198 k-points, spin-polarised): 21 s on 16 vCPUs (AMD EPYC).", "r²SCAN single point with density of states (8 atoms, 243 k-points, 1,944-point k-mesh for the density of states, spin-polarised): 16 s on 16 vCPUs (Intel Xeon).", "r²SCAN+SOC single point with density of states (8 atoms, 243 k-points, 1,944-point k-mesh for the density of states): 42 s on 16 vCPUs (Intel Xeon).", "Together these used 60 vCPU-minutes."]}}